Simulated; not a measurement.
{"formula": "BaMg3Al", "space_group": "P2_1/m", "property": "orbital make-up of the electronic states", "method": {"name": "r²SCAN, with Löwdin's projections of the states", "program": "our DFT code", "known_error": "In our tests on 61 crystals, our DFT code and VASP agreed within 0.05 eV on a centre and 1 point on a share nine times in ten, but another choice of orbitals often changes a share by 10 to 60% of itself, and typically moves a centre by 0.1 eV, or by 0.3 for an early metal's d and 0.7 for a metal's p."}, "notes": ["Our DFT code projects the states on free atoms' orbitals, made orthogonal by Löwdin's method, and our own script averages over energy, so counts and shares are approximate.", "A shell's centre is the mean energy of the middle 80% of its filled states, over all its element's atoms, and its marks are the means around their 10% and 90% points. Its count includes its share of the bonds, so a formally empty shell has one too.", "Energies are from the Fermi level, and states are counted down to −17 eV. A shell may have gaps between its marks, so its centre is a mean and needn't be a level. Weight in a distant band can pull a mark far out, and the centre too.", "Densities of states are of both spins, and are converged to about 5%, except beside narrow peaks and in dips. Those at the Fermi level are averaged over about 0.1 eV, so beside a steep edge they take in its tail.", "The rest of the states lies in shells that aren't named, such as most elements' outer s, or in no orbital, as between the atoms. Most metals' empty p shells aren't projected on, so their neighbours' counts and shares take in part of that weight.", "The empty d shell of Ba is projected on for the shares, and not for the counts.", "The d shell of Ba is wide enough to take in part of the neighbours' states, so its weight at the Fermi level can be too high.", "These states are calculated without spin–orbit coupling, which would split Ba 5p."], "structure": {"cell": {"a": 7.955, "b": 4.759, "c": 8.029, "beta": 108.79}, "sites": [["Ba", "2e", 0.1957, 0.25, 0.1689], ["Mg", "2e", 0.0912, 0.25, 0.6322], ["Mg", "2e", 0.652, 0.25, 0.1111], ["Mg", "2e", 0.6637, 0.25, 0.4807], ["Al", "2e", 0.467, 0.25, 0.734]], "relaxed_in": "r²SCAN", "starting_structure": "a calculated one from the Alexandria database"}, "values": {"filled_shells": {"Ba 5p": {"electrons_per_atom": 6.0, "centre_eV": -14.04, "lower_mark_eV": -14.3, "upper_mark_eV": -13.9}, "Al 3p": {"electrons_per_atom": 3.8, "centre_eV": -1.79, "lower_mark_eV": -3.9, "upper_mark_eV": -0.4}}, "states_at_the_fermi_level_per_eV_per_atom": 0.54, "mean_states_per_eV_per_atom_in_ranges_from_the_fermi_level": {"−1.5 to 0 eV": 0.55, "−0.3 to 0 eV": 0.48, "0 to 0.3 eV": 0.48, "0 to 1.5 eV": 0.48}, "shares_at_the_fermi_level_percent": {"Ba 5d": 36, "Al 3p": 26, "the rest": 39}, "states_at_the_fermi_level_per_eV_per_atom_of_its_element": {"Ba 5d": 0.97, "Al 3p": 0.69}}, "ground_state": {"method": "r²SCAN", "program": "our DFT code", "energy_above_hull_meV_per_atom": 58, "magnetic_order": "none"}, "notes_on_the_results": {"notes": ["Within 1.5 eV of the Fermi level the density of states, per eV and atom and averaged over about 0.1 eV, is highest (0.72) at −0.90 eV. Within 1.5 eV of the Fermi level it is lowest (0.37) at +1.10 eV."]}, "run_times": {"this_property": ["Our DFT code, r²SCAN single point with density of states, 2 runs (10 atoms, 200 k-points, 1,134-point k-mesh for the density of states): 23 to 37 s each on 16 vCPUs (AMD EPYC).", "Of these, the runs added for the analysis of the shells (methods run: r²SCAN) used 6.1 vCPU-minutes.", "Of these, the runs added for the analysis of the Fermi level (methods run: r²SCAN) used 9.9 vCPU-minutes.", "A calculation may also rest on runs that weren't added for it."]}}